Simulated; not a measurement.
{"material": "amorphous Hf₀.₆Be₀.₄O₁.₆ on 4H-SiC", "family": "amorphous insulators on GaN and silicon carbide", "design": {"channel": "4H-SiC", "host": "Hf", "guest": "Be", "share": 0.4, "nitrogen": 0}, "what": "one cell of amorphous Hf₀.₆Be₀.₄O₁.₆", "formula": "Be17Hf26O69", "method": "Quenched from the melt with the learned potential PET-MAD, which also gave the vibrations, and relaxed with its cell in r²SCAN (our DFT code). The gap with vibrations is from one snapshot, so its difference from the gap at rest is noisy. A gap is at Γ. It passes over one filled level for every 20 anions, and up to as many empty ones that are spread over fewer than ten atoms. The optical permittivity is from r²SCAN in VASP.", "check_against_measurements": {"summary": "Barriers for holes were compared with 18 photoemission values from three groups, mostly of simple oxides on GaN. A change of insulator within one group's values was 0.63 eV off, against 1.03 eV for predicting no change, but among the metal oxides alone it was hardly better than predicting no change. Barriers for electrons failed the same check (1.6 eV off, no better than no change), and oxynitrides, the interface's own dipole and the other properties are unchecked.", "properties": {"barrier for holes": {"bar": "missed, with an error in a change of 0.63 eV, where 0.5 was allowed and predicting no change gives 1.03", "least_change_taken_as_resolved": "0.65 eV"}}, "failed": {"barrier for electrons": "an error in a change of 1.63 eV, against a bar of 0.50 and 1.60 for predicting no change"}}, "known_limit": "Against 12 measured cases on GaN and SiC, ten of this method's conduction edges were within about 0.8 eV, as often high as low. MgO's was about 3 eV too low, and that of an oxide of Al and Ti 1.5 eV too high. So a change in the barrier for electrons between insulators was no better than predicting none.", "caveats": ["By our own rule, a cell is partly crystallised if its cations' strongest Bragg peak is over half a perfect crystal's. Glassy ones have 0.15 to 0.4 of it, and some lie between.", "The hybrid's gaps of these glasses can miss those of real films by about 2 eV either way. Silica's is 9.9 eV against a measured 8.9 (Afanas'ev and Stesmans, 2000), and MgO's barriers on GaN are 2.3 eV for holes and 0.1 for electrons, against a measured 1.2 and 2.8 (Supardan and colleagues, 2019)."], "quench_ps": 14.4, "partly_crystallised": false, "density_g_cm3": 7.497, "optical_permittivity_zz": 3.756, "gap_ev": {"r2scan": 4.768, "hse06": 5.877, "dielectric_dependent_pbe0": 6.793, "dielectric_dependent_pbe0_with_vibrations": 6.519}, "cations": {"Be": {"anions_around": 3.647, "median_bond_angstrom": 1.607}, "Hf": {"anions_around": 6.5, "median_bond_angstrom": 2.118}}, "largest_force_left_ev_angstrom": 0.037, "structure_from_learned_potential": {"lattice_angstrom": [[10.963, 0.0, 0.0], [0.0, 10.963, 0.0], [0.0, 0.0, 10.963]], "sites_fractional": [["O", 0.6739, 0.6209, 0.0205], ["O", 0.4034, 0.0586, 0.2553], ["Hf", 0.9534, 0.2269, 0.4949], ["Hf", 0.042, 0.8741, 0.8979], ["Be", 0.0728, 0.437, 0.5523], ["O", 0.1335, 0.9352, 0.4618], ["O", 0.0452, 0.2998, 0.8522], ["Hf", 0.1179, 0.7655, 0.3826], ["Be", 0.3237, 0.4882, 0.5062], ["O", 0.4429, 0.7141, 0.0757], ["Be", 0.6916, 0.3364, 0.3793], ["O", 0.0444, 0.1635, 0.3507], ["Hf", 0.8098, 0.0365, 0.0363], ["Be", 0.2518, 0.2638, 0.5365], ["Be", 0.3414, 0.082, 0.5636], ["Be", 0.4659, 0.5636, 0.7105], ["Hf", 0.9207, 0.4378, 0.8434], ["O", 0.4039, 0.5883, 0.4138], ["Be", 0.3527, 0.7265, 0.4523], ["O", 0.7905, 0.8793, 0.134], ["O", 0.9905, 0.7646, 0.0441], ["O", 0.8178, 0.5557, 0.5793], ["Hf", 0.5897, 0.641, 0.4415], ["Hf", 0.4135, 0.2189, 0.3571], ["O", 0.8718, 0.9357, 0.8736], ["O", 0.9726, 0.8493, 0.2869], ["O", 0.8041, 0.3429, 0.7403], ["Be", 0.459, 0.9193, 0.5896], ["O", 0.2957, 0.7629, 0.3179], ["O", 0.2359, 0.8345, 0.929], ["O", 0.1478, 0.0292, 0.8557], ["O", 0.2357, 0.7476, 0.5466], ["O", 0.5935, 0.2591, 0.6642], ["O", 0.324, 0.954, 0.623], ["Hf", 0.836, 0.8888, 0.4102], ["Hf", 0.0603, 0.1428, 0.1695], ["Hf", 0.6889, 0.425, 0.6166], ["O", 0.9968, 0.988, 0.0698], ["O", 0.669, 0.4771, 0.4213], ["O", 0.7874, 0.3836, 0.9693], ["O", 0.4691, 0.0637, 0.48], ["Be", 0.891, 0.024, 0.6094], ["O", 0.0044, 0.1091, 0.6377], ["O", 0.5665, 0.9753, 0.6613], ["O", 0.576, 0.5921, 0.6173], ["O", 0.6276, 0.8331, 0.9199], ["Hf", 0.6507, 0.6523, 0.8388], ["Hf", 0.6241, 0.7879, 0.0992], ["O", 0.9878, 0.6934, 0.4976], ["O", 0.1793, 0.0197, 0.2388], ["Hf", 0.8884, 0.5656, 0.3953], ["O", 0.5482, 0.7377, 0.2757], ["O", 0.849, 0.5596, 0.2025], ["O", 0.2723, 0.2765, 0.8588], ["O", 0.6701, 0.1249, 0.1404], ["Be", 0.2221, 0.8898, 0.5616], ["Be", 0.7623, 0.2169, 0.1864], ["O", 0.6031, 0.4647, 0.7938], ["Be", 0.3809, 0.2174, 0.7932], ["O", 0.5288, 0.4945, 0.1963], ["O", 0.5392, 0.94, 0.1384], ["Hf", 0.1979, 0.3914, 0.9737], ["O", 0.1551, 0.2756, 0.1064], ["O", 0.2582, 0.14, 0.4523], ["O", 0.0271, 0.5105, 0.6873], ["O", 0.4716, 0.8094, 0.4888], ["O", 0.8377, 0.6046, 0.8248], ["O", 0.3493, 0.5235, 0.649], ["O", 0.3292, 0.0407, 0.0347], ["O", 0.2138, 0.5551, 0.8552], ["Hf", 0.1345, 0.1858, 0.7487], ["Hf", 0.3814, 0.6147, 0.2137], ["Hf", 0.6483, 0.2885, 0.8577], ["Hf", 0.7029, 0.4616, 0.1168], ["O", 0.5858, 0.2402, 0.3956], ["O", 0.35, 0.4704, 0.0534], ["Be", 0.2592, 0.9763, 0.9332], ["Hf", 0.8934, 0.7011, 0.666], ["O", 0.8846, 0.1791, 0.1293], ["Be", 0.9422, 0.8646, 0.1441], ["O", 0.9693, 0.4106, 0.4498], ["Be", 0.462, 0.392, 0.1079], ["O", 0.3418, 0.351, 0.4632], ["O", 0.0271, 0.4778, 0.0011], ["O", 0.1183, 0.2993, 0.5866], ["Be", 0.2974, 0.024, 0.1704], ["Hf", 0.184, 0.608, 0.674], ["O", 0.4206, 0.267, 0.1767], ["Hf", 0.6985, 0.9471, 0.7806], ["O", 0.0546, 0.6071, 0.3014], ["O", 0.4574, 0.6562, 0.8237], ["O", 0.0542, 0.7566, 0.7548], ["O", 0.8851, 0.8801, 0.5859], ["O", 0.7484, 0.337, 0.2487], ["O", 0.6659, 0.9602, 0.3894], ["O", 0.4846, 0.1812, 0.8817], ["Hf", 0.4975, 0.1347, 0.0682], ["O", 0.7737, 0.0747, 0.6728], ["O", 0.3169, 0.1874, 0.664], ["O", 0.575, 0.3345, 0.029], ["Hf", 0.022, 0.6072, 0.1234], ["Hf", 0.6477, 0.1256, 0.5435], ["Be", 0.1581, 0.0576, 0.384], ["O", 0.211, 0.636, 0.1139], ["O", 0.8497, 0.0703, 0.4605], ["O", 0.7717, 0.2858, 0.5026], ["Hf", 0.3175, 0.6721, 0.9494], ["O", 0.7017, 0.1037, 0.904], ["O", 0.7249, 0.7722, 0.7155], ["O", 0.7577, 0.7184, 0.4065], ["O", 0.1796, 0.521, 0.5116], ["Hf", 0.5048, 0.9209, 0.3291]]}, "structure_after_r2scan": {"lattice_angstrom": [[11.05, -0.004, 0.236], [-0.004, 10.915, -0.043], [0.236, -0.043, 10.837]], "sites_fractional": [["O", 0.671, 0.6068, 0.0169], ["O", 0.4047, 0.0444, 0.2629], ["Hf", 0.9511, 0.2383, 0.5106], ["Hf", 0.0422, 0.8838, 0.9004], ["Be", 0.0741, 0.4468, 0.5449], ["O", 0.1326, 0.9409, 0.4697], ["O", 0.0549, 0.3095, 0.8496], ["Hf", 0.1178, 0.7728, 0.3817], ["Be", 0.3196, 0.4934, 0.4956], ["O", 0.4407, 0.7029, 0.0766], ["Be", 0.6899, 0.3422, 0.3748], ["O", 0.0435, 0.1639, 0.3655], ["Hf", 0.8028, 0.0302, 0.0503], ["Be", 0.2515, 0.2696, 0.5286], ["Be", 0.3443, 0.0864, 0.5623], ["Be", 0.4518, 0.5747, 0.6978], ["Hf", 0.9201, 0.4341, 0.8377], ["O", 0.4065, 0.5896, 0.4083], ["Be", 0.3504, 0.7286, 0.4414], ["O", 0.7909, 0.8679, 0.1322], ["O", 0.9956, 0.7675, 0.0465], ["O", 0.8186, 0.5631, 0.5817], ["Hf", 0.5873, 0.6446, 0.4394], ["Hf", 0.4178, 0.2157, 0.3515], ["O", 0.8697, 0.9395, 0.8791], ["O", 0.9699, 0.8646, 0.2938], ["O", 0.8301, 0.3401, 0.7095], ["Be", 0.464, 0.9288, 0.5807], ["O", 0.2897, 0.7513, 0.3099], ["O", 0.2349, 0.8391, 0.9292], ["O", 0.1523, 0.0365, 0.8599], ["O", 0.2355, 0.7539, 0.5438], ["O", 0.5942, 0.2659, 0.6549], ["O", 0.3267, 0.9588, 0.6244], ["Hf", 0.8443, 0.8886, 0.4372], ["Hf", 0.0559, 0.1404, 0.1797], ["Hf", 0.697, 0.426, 0.6105], ["O", 0.9954, 0.989, 0.072], ["O", 0.6798, 0.4859, 0.4158], ["O", 0.7947, 0.3556, 0.9568], ["O", 0.4763, 0.0628, 0.4825], ["Be", 0.8802, 0.0461, 0.6397], ["O", 0.9991, 0.1211, 0.6575], ["O", 0.5815, 0.9651, 0.6503], ["O", 0.5709, 0.5837, 0.6167], ["O", 0.626, 0.8199, 0.9133], ["Hf", 0.6451, 0.6354, 0.8341], ["Hf", 0.6273, 0.7757, 0.0938], ["O", 0.9693, 0.725, 0.4968], ["O", 0.1806, 0.0225, 0.2404], ["Hf", 0.8806, 0.5723, 0.3944], ["O", 0.5618, 0.7391, 0.2724], ["O", 0.8437, 0.5598, 0.2008], ["O", 0.2774, 0.2793, 0.8622], ["O", 0.6629, 0.12, 0.1594], ["Be", 0.224, 0.8953, 0.5645], ["Be", 0.7548, 0.209, 0.2034], ["O", 0.6345, 0.4501, 0.7955], ["Be", 0.3848, 0.2239, 0.7871], ["O", 0.5274, 0.4809, 0.1897], ["O", 0.5473, 0.9336, 0.1272], ["Hf", 0.1934, 0.3951, 0.9758], ["O", 0.1398, 0.2778, 0.1071], ["O", 0.2618, 0.1403, 0.4525], ["O", 0.0255, 0.5222, 0.6817], ["O", 0.4692, 0.8135, 0.4795], ["O", 0.8413, 0.604, 0.8332], ["O", 0.3419, 0.5271, 0.6399], ["O", 0.3379, 0.0368, 0.034], ["O", 0.2135, 0.5613, 0.8539], ["Hf", 0.1426, 0.1907, 0.7482], ["Hf", 0.3759, 0.5946, 0.2064], ["Hf", 0.6616, 0.2586, 0.8336], ["Hf", 0.6989, 0.4437, 0.101], ["O", 0.5847, 0.2452, 0.3971], ["O", 0.3492, 0.4556, 0.0595], ["Be", 0.2611, 0.9807, 0.9342], ["Hf", 0.8938, 0.7021, 0.6778], ["O", 0.8781, 0.1628, 0.1583], ["Be", 0.9418, 0.8662, 0.1489], ["O", 0.9685, 0.4193, 0.4512], ["Be", 0.4624, 0.3758, 0.1013], ["O", 0.3374, 0.3558, 0.4483], ["O", 0.0203, 0.4804, 0.9969], ["O", 0.1207, 0.3082, 0.5843], ["Be", 0.3032, 0.022, 0.1731], ["Hf", 0.181, 0.6156, 0.6738], ["O", 0.4227, 0.2521, 0.1706], ["Hf", 0.704, 0.9321, 0.7766], ["O", 0.044, 0.6191, 0.302], ["O", 0.4547, 0.6449, 0.8229], ["O", 0.0568, 0.7634, 0.7551], ["O", 0.8623, 0.8984, 0.6309], ["O", 0.7442, 0.3393, 0.2417], ["O", 0.6824, 0.9671, 0.3903], ["O", 0.4895, 0.1755, 0.8611], ["Hf", 0.5104, 0.1218, 0.0512], ["O", 0.7573, 0.1053, 0.7075], ["O", 0.321, 0.1976, 0.6579], ["O", 0.5788, 0.3182, 0.0175], ["Hf", 0.0124, 0.6075, 0.1223], ["Hf", 0.6538, 0.1251, 0.5385], ["Be", 0.1578, 0.0618, 0.3889], ["O", 0.2068, 0.6215, 0.1074], ["O", 0.8471, 0.0736, 0.4928], ["O", 0.7714, 0.2877, 0.4869], ["Hf", 0.3125, 0.6777, 0.9507], ["O", 0.6757, 0.0797, 0.9295], ["O", 0.7176, 0.7535, 0.711], ["O", 0.7528, 0.7274, 0.4165], ["O", 0.1773, 0.5341, 0.5012], ["Hf", 0.5253, 0.9239, 0.3233]]}, "run_times": ["r²SCAN and HSE06 on the channel's crystal in our DFT code (8 atoms): 8 s on 16 vCPUs (Intel Xeon).", "melt, quench and vibrations of the glass with PET-MAD, 6 runs (112 atoms): 1,056 to 1,323 s each on 4 vCPUs (Intel Xeon).", "r²SCAN relaxation of the glass in our DFT code, 6 runs (112 atoms): 329 to 565 s each on 16 vCPUs (Intel Xeon).", "levels of the glass in our DFT code, once with HSE06 and twice with dielectric-dependent PBE0, 6 runs (112 atoms): 555 to 1,049 s each on 16 vCPUs (Intel Xeon).", "melt and quench of the insulator on the channel with PET-MAD, 10 runs (284 atoms): 1,128 to 2,516 s each on 16 vCPUs (AMD EPYC).", "r²SCAN relaxation of the stack in our DFT code, 10 runs (380 atoms): 295 to 687 s each on 16 vCPUs (Intel Xeon)."]}